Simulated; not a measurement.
{"formula": "YPdCu4", "space_group": "P-6m2", "property": "electric field gradients and quadrupole couplings", "method": {"name": "r²SCAN", "program": "our DFT code", "known_error": "In our tests on 74 crystals, 83 quadrupole couplings of various elements lay typically 10% from the measured ones, and within 25% four times in five, though small ones can be far off."}, "notes": ["The gradients are for atoms at rest. Vzz is the tensor's principal value of largest size. A coupling is the size of eQVzz/h, for the isotope's tabulated quadrupole moment Q (Stone, IAEA, INDC(NDS)-0833, 2021). A site's number counts its element's sites in the structure's order.", "The gradient at Pd is what is left of large parts that cancel. In our repeats of gradients over 0.3 × 10²¹ V/m² that passed our other checks, our DFT code's and VASP's sizes differed by over a quarter at 3 of 36 sites of Pd and 12 of 55 of Pt."], "caution": "Some of these results are doubtful; see the notes after them.", "values": {"sites": {"Y": {"Vzz_1e21_V_per_m2": 9.61, "asymmetry": 0.0}, "Pd": {"Vzz_1e21_V_per_m2": -5.11, "asymmetry": 0.0, "isotope": "105Pd", "quadrupole_coupling_size_MHz": 81.6, "highest_NQR_line_MHz": 24.5}, "Cu1": {"Vzz_1e21_V_per_m2": -3.15, "asymmetry": 0.0, "Vzz_axis": "along c", "isotope": "63Cu", "quadrupole_coupling_size_MHz": 16.8, "highest_NQR_line_MHz": 8.39}, "Cu2": {"Vzz_1e21_V_per_m2": 5.06, "asymmetry": 0.43, "Vzz_axis": "at right angles to c", "isotope": "63Cu", "quadrupole_coupling_size_MHz": 26.9, "highest_NQR_line_MHz": 13.9}}}, "structure": {"cell": {"a": 5.023, "c": 4.17}, "sites": [["Y", "1a", 0, 0, 0], ["Pd", "1c", "1/3", "2/3", 0], ["Cu", "1e", "2/3", "1/3", 0], ["Cu", "3k", 0.5033, 0.4967, 0.5]], "relaxed_in": "r²SCAN", "starting_structure": "a guess, made by putting other elements into another crystal's structure, and relaxing or resizing it with learned potentials"}, "ground_state": {"method": "r²SCAN", "program": "our DFT code", "energy_above_hull_meV_per_atom": 28, "magnetic_order": "none"}, "notes_on_the_results": {"notes": ["By Löwdin's projections, Cu1's d orbitals hold 9.75 electrons, and dxy + dx²−y² − (dxz + dyz)/2 − dz² is +0.01, with z along the axis of Vzz; Cu2's d orbitals hold 9.76 electrons, and dxy + dx²−y² − (dxz + dyz)/2 − dz² is −0.02, with z along the axis of Vzz. These counts move charge from anions to cations, so they compare only between sites with like neighbours, and to about 0.03 electron. A positive imbalance makes Vzz more positive, but uneven p orbitals, which aren't counted, often outweigh it.", "At Y and Pd, a coarser mesh of k-points may change the gradient by up to a quarter, or by 0.04 × 10²¹ V/m² where it is small.", "The remaining notes are on the crystal's structure and ground state.", "The crystal lies 28 meV per atom above another structure of this formula, one built by analogy with a form of TbPdCu₄, in space group F-43m."]}, "run_times": {"this_property": ["Our DFT code, r²SCAN single point with electric field gradients, 2 runs (6 atoms): 49 s (2,535 k-points) and 90 s (5,120 k-points) on 4 vCPUs (Intel Xeon).", "Our DFT code, r²SCAN single point (6 atoms, 1,200 k-points): 20 s on 4 vCPUs (AMD EPYC).", "Together these used 11 vCPU-minutes."]}}